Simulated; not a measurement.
{"formula": "Mg2CuAg", "space_group": "Fm-3m", "property": "optical response and colour of a metal", "method": {"name": "r²SCAN", "program": "dft", "known_error": "In our tests on 21 metals, its reflectance near 633 nm missed the measured one by 4 percentage points in the median, but by 19 to 28 in copper, TiN and AuAl₂, and in an earlier test by 38 in VN."}, "notes": ["The spectrum is that of independent particles, without local fields or spin–orbit coupling. The free electrons' damping isn't calculated, but taken as 0.1 eV. The transitions between bands are smeared by 0.1 eV, and their lifetimes, which would smooth peaks and dips, are left out.", "A reflectance is a flat surface's at normal incidence, and the colour is that of its mirror reflection in daylight. They and ε are means over polarisations. The film is free-standing and has that mean ε, and the sunlight is AM1.5G. The sphere is far smaller than the wavelength, and a value for a range is a mean over photon energy. The dip is the lowest clear local minimum from 390 to 750 nm, and its place is only rough.", "r²SCAN puts the filled d bands of Cu and Ag too high, so any transitions from them begin too low, in a true metal by some tenths of an eV.", "The lowest plasmon is taken as the first energy at which ε₁ rises through zero with an ε₂ under 2, or under 5 if that zero is sharp. The strongest peak of energy loss can lie far higher. Over 8 eV ε₁ often grazes zero, so the plasmon can be many eV wide, and another zero could have counted. Its energy hasn't been tested against measurement."], "values": {"unscreened_plasma_energy_of_free_electrons_eV": 8.59, "lowest_plasmon_eV": 9.51, "interband_onset_eV": null, "reflectance_percent": {"450 nm": 82, "550 nm": 81, "633 nm": 68, "650 nm": 66}, "permittivity_at_633_nm": {"ε1": -12, "ε2": 24}, "dip_in_reflectance": {"wavelength_nm": 660, "reflectance_percent": 66}, "interband_ε2": {"0.5 eV": 11, "0.75 eV": 20, "1 eV": 11, "1.25 eV": 9.9, "1.5 eV": 13, "2 eV": 24, "3 eV": 4.2, "5 eV": 2.4}, "plasmonic_quality_−ε1/ε2_at_633_nm": 0.52, "colour_CIELAB": {"L*": 91, "a*": -6, "b*": -2, "C*": 6}, "sunlight_absorbed_by_an_opaque_piece_percent": 18, "daylight_through_a_10_nm_film_percent": 20, "absorption_of_a_small_sphere_in_water_um2_per_um3": {"400 to 700 nm": 12, "700 to 1350 nm": 3.1}, "mean_interband_ε2_from_800_to_2500_nm": 13}, "structure": {"cell": {"a": 6.435}, "sites": [["Mg", "8c", 0.25, 0.25, 0.25], ["Cu", "4a", 0, 0, 0], ["Ag", "4b", 0.5, 0.5, 0.5]], "relaxed_in": "r²SCAN", "starting_structure": "a calculated one from the Alexandria database"}, "ground_state": {"method": "r²SCAN", "program": "dft", "energy_above_hull_meV_per_atom": 43, "magnetic_order": "none"}, "notes_on_the_results": {"notes": ["With the transitions between bands, the lowest plasmon lies at 9.51 eV, where the mean ε₁ rises through zero and ε₂, with the free electrons' part, is 1.2.", "Up to 8 eV, the mean ε₂ of the transitions between bands has local peaks of 21 at 0.8 eV, 24 at 2.0 eV and 4.3 at 4.3 eV. It is already over 1 at 0.3 eV, the lowest energy that is looked at, so no onset is given. A clear window, in which it stays under 1 just above the plasmon, is looked for only where the plasmon lies under 5 eV.", "Between 0.5 and 5 eV, a small sphere of it in water absorbs with its most prominent peak at 1.84 eV, where its cross-section for each volume is 9.1 μm² per μm³ and ε is −12 + 18i. By 5 eV that cross-section has risen further, to 208. The sphere's plasmon needs ε₁ near −3.5 and a small ε₂."]}, "run_times": {"this_property": ["r²SCAN single point with independent-particle optics (4 atoms, 1,024 k-points, 51 bands, k·p interpolation between the k-points): 26 s on 4 vCPUs (Intel Xeon)."]}}